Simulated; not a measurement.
{"title": "First ligand exchange, on hydroxylated monoclinic HfO₂(001), with 7.6 bridging OH per nm²: Ti(OiPr)₄ binds at O–H and loses OiPr as iPrOH", "sort": "first ligand exchange", "process": "Steps of this sort occur in a precursor's half-cycle of atomic layer deposition. These molecules and this surface are one of many combinations that were calculated for comparison, and need not be a working process.", "equation": "O–H* + Ti(OiPr)₄ → O–Ti(OiPr)₃* + iPrOH", "notation": "A star marks what is bound to the surface. OiPr is isopropoxo.", "surface": "hydroxylated monoclinic HfO₂(001), with 7.6 bridging OH per nm²", "molecules": ["Ti(OiPr)₄, tetraisopropoxotitanium (TTIP)", "iPrOH, isopropanol"], "series": [{"series": "on several surfaces: Ti(OiPr)₄ binds at X–H and loses OiPr as iPrOH", "what_changes": "the surface", "here": "hydroxylated monoclinic HfO₂(001), with 7.6 bridging OH per nm²"}, {"series": "on hydroxylated monoclinic HfO₂(001), with 7.6 bridging OH per nm²: TiL₄ binds at O–H and loses L as HL", "what_changes": "the ligand L", "here": "OiPr"}, {"series": "on hydroxylated monoclinic HfO₂(001), with 7.6 bridging OH per nm²: Ti(OiPr)₄ loses one OiPr after another, the first as it arrives from the gas", "what_changes": "the number of ligands already lost", "here": 0}], "method": {"slab": "The slab was cut from the bulk crystal, with 4 trilayers, of which the lowest is held. Water was split on it, at places that were sought with the learned potential PET-MAD and ranked in r²SCAN+rVV10. Its back has the same ending, which is held too. The cell has r²SCAN+rVV10's own lattice constants. For this record DFT relaxed all but the 36 held atoms of the slab's 120 (Hf₃₂H₁₆O₇₂), in a periodic cell of 10.18 by 10.37 Å at 90° (1.06 nm²) that is 30 Å high.", "dft": "Plane-wave PAW DFT in our DFT code, with a cutoff of 540 eV (around which the plane waves fade out), the Γ point alone, Gaussian smearing of 0.01 eV and a dipole correction. Each gas is one molecule in a box, at the same cutoff. Structures were converged on r²SCAN+rVV10's own forces, to 0.03 eV/Å unless a doubt says otherwise, by our optimiser, in which a learned potential only chooses the next point. Each energy is then a single point with a search for lower electronic states, magnetic ones included. The values in HSE06-D3(BJ), rev-vdW-DF2, RPBE and ωB97M-V are such single points on r²SCAN+rVV10's structures, and not those methods' own minima or saddles. RPBE has no dispersion term, so can put a state that dispersion binds, as it does a large adsorbed molecule, far too high.", "search": "Paths were searched with the potential PET-MAD (PET-MAD-S 1.6, learned from r²SCAN without spin), with D3(BJ) added. From 28 choices of reacting atoms it relaxed 316 poses with the bonds half made, tried to climb from 36 of them to saddles, and drove the bonds from 20 other starts, and found 25 paths, repeats included. The choices were of these sorts: at an OH bonded to two Hf, with that group's own hydrogen; at an OH bonded to two Hf, with the proton of a neighbour, an OH bonded to two Hf; at an O atom bonded to two Hf, with the proton of a neighbour, an OH bonded to two Hf; at an OH bonded to two Hf, with that group's own hydrogen, from a start that also touches an OH bonded to two Hf; at an OH bonded to two Hf, with that group's own hydrogen, from a start that also touches an O atom bonded to two Hf. A second learned potential made 192 further searches for saddles and relaxed 200 poses of the adsorbed gas. 7 of the lowest paths were then tried in DFT. The record gives one that runs downhill from the gas if there is one, and otherwise the lowest, preferring those without side reactions. Each saddle has a negative curvature in DFT, and was followed down on both sides. A lower path, or another reaction altogether, may exist. Any barrier between the gas and the path's start wasn't searched for in DFT.", "zero_point_terms": "They are harmonic, from the vibrations of 13 atoms at and around the reacting bonds, with all the others held. Each is for r²SCAN+rVV10's own states, and needn't suit a method whose value is between others. None is given for a value whose free molecule isn't wholly among those atoms.", "warnings": "The optimiser's points go through the program's interface for dynamics, which can warn of a trajectory's energy whenever the search jumps to an unrelated structure. A real change of electronic state at a given structure shows against its single point, and is then listed as a doubt."}, "known_errors": ["This sort of step missed our check against measurements. Against 4 measured apparent activation energies, of silanes with silica's OH and of water with Al–CH₃, with zero-point terms added, r²SCAN+rVV10 was off by 0.27 eV on average (31% of their mean size), and too low in 2. On the same structures the error was 0.26 eV (30%) in HSE06-D3(BJ), 0.28 eV (33%) in rev-vdW-DF2, 0.48 eV (56%) in RPBE. Of 5 differences over 0.3 eV between those cases, r²SCAN+rVV10 had the right sign in 3, and was off by 0.45 eV (55%) on average. One reference was measured in supercritical CO₂, and one is our slope through two measured rates. No barrier of a metal precursor, or on a nitride, was checked. As a rough test of energies, one molecule's ligand exchanges in r²SCAN+rVV10 released this share of a whole cycle's measured heat, which includes the film's condensation: 72% for Al₂O₃.", "In 97 random steps of this kind, searched with one potential, a second search with twice the tries found a path more than 0.1 eV lower, or one with no barrier, in 16, where barriers averaged 0.9 eV. Three slower ones hadn't ended, and neither search can find a mechanism that wasn't among its routes.", "On our structures, mostly of non-metals, VASP's single points repeated 133 of r²SCAN+rVV10's barriers to 0.008 eV on average (1% of their mean size), and 159 reaction energies to 0.012 eV (1%). A finer k-mesh moved such values by under 0.01 eV on average (under 1%), and by 0.17 eV at most.", "Energies are electronic ones, extrapolated to no smearing, with no zero-point, thermal or entropy terms and no spin–orbit coupling. They hold for this slab and coverage, and the slab's size wasn't varied for this case."], "doubts": ["Some of these results are doubtful; see the notes after them."], "reacting_bonds": {"site_and_mechanism": "at an OH bonded to two Hf, with that group's own hydrogen, from a start that also touches an O atom bonded to two Hf", "bonds_to_form": ["H119–O136", "Ti121–O116"], "bonds_to_break": ["O116–H119"], "pairs_that_the_search_drew_together": ["Ti121–O108"], "bonds_free_to_break_or_stay": ["Ti121–O136"]}, "outcome": "One saddle was found on the path. The path's largest rise is from the path's end to the products apart.", "values": [{"quantity": "barrier", "definition": "The energy of the saddle less that of the adsorbed complex. The path itself starts 0.16 eV above the latter, and no barrier between those two was calculated.", "eV": {"r²SCAN+rVV10": 0.39, "HSE06-D3(BJ)": 0.48, "rev-vdW-DF2": 0.42, "RPBE": 0.96, "ωB97M-V": 0.46}, "agreement": "The slab's 4 methods with dispersion span 0.09 eV, or 23% of r²SCAN+rVV10's value.", "zero_point_term_to_add_eV": {"r²SCAN+rVV10": -0.12}}, {"quantity": "saddle's energy from the gas", "definition": "The energy of the saddle less that of the reactants apart. It's negative where the saddle lies below the gas's level.", "eV": {"r²SCAN+rVV10": -2.13, "HSE06-D3(BJ)": -2.18, "rev-vdW-DF2": -1.58, "RPBE": 1.79, "ωB97M-V": -2.21}, "agreement": "The slab's 4 methods with dispersion agree on the sign, and span 0.63 eV, or 30% of r²SCAN+rVV10's value. RPBE, without dispersion, has the opposite sign to r²SCAN+rVV10."}, {"quantity": "reverse barrier", "definition": "The energy of the saddle less that of the path's end.", "eV": {"r²SCAN+rVV10": 0.59, "HSE06-D3(BJ)": 0.6, "rev-vdW-DF2": 0.57, "RPBE": 0.69, "ωB97M-V": 0.71}, "agreement": "The slab's 4 methods with dispersion span 0.14 eV, or 24% of r²SCAN+rVV10's value.", "zero_point_term_to_add_eV": {"r²SCAN+rVV10": -0.14}}, {"quantity": "largest rise", "definition": "Each method's own largest rise from one state to a later one, between the reactants and the products, among the states that it calculated. In r²SCAN+rVV10 it's from the path's end to the products apart.", "eV": {"r²SCAN+rVV10": 0.67, "HSE06-D3(BJ)": 0.58, "rev-vdW-DF2": 0.55, "RPBE": 1.79, "ωB97M-V": 0.71}, "agreement": "The slab's 4 methods with dispersion span 0.16 eV, or 24% of r²SCAN+rVV10's value."}, {"quantity": "adsorption energy", "definition": "The energy of the adsorbed complex less that of the reactants apart. It's negative where the gas binds, before it reacts. Only places near the reacting sites were searched.", "eV": {"r²SCAN+rVV10": -2.52, "HSE06-D3(BJ)": -2.66, "rev-vdW-DF2": -2.0, "RPBE": 0.84, "ωB97M-V": -2.67}, "agreement": "The slab's 4 methods with dispersion agree on the sign, and span 0.67 eV, or 27% of r²SCAN+rVV10's value. RPBE, without dispersion, has the opposite sign to r²SCAN+rVV10."}, {"quantity": "reaction energy", "definition": "The energy of the products apart less that of the reactants apart. It's negative where the step releases energy. The surface after was relaxed from this path's end, and may not be in its lowest form.", "eV": {"r²SCAN+rVV10": -2.06, "HSE06-D3(BJ)": -2.21, "rev-vdW-DF2": -1.59, "RPBE": 0.48, "ωB97M-V": -2.21}, "agreement": "The slab's 4 methods with dispersion agree on the sign, and span 0.62 eV, or 30% of r²SCAN+rVV10's value. RPBE, without dispersion, has the opposite sign to r²SCAN+rVV10."}, {"quantity": "reaction energy to the lowest product found", "definition": "The same equation's energy, to the lowest product of a separate search over sites and conformers, which a learned potential proposed and DFT relaxed. No path to that product was calculated. This case's series take this value. Its route or site, before it relaxed: at an OH bonded to two Hf, with the proton of a neighbour, an OH bonded to two Hf. In it O103 is bonded to Ti121, Hf93 and Hf98; O113 is bonded to H118, Ti121, Hf97 and Hf93; Ti121 is bonded to O147, O125, O158, O103, O113 and O108.", "eV": {"r²SCAN+rVV10": -2.43, "HSE06-D3(BJ)": -2.56, "rev-vdW-DF2": -1.99, "RPBE": 0.05, "ωB97M-V": -2.61}, "agreement": "The slab's 4 methods with dispersion agree on the sign, and span 0.62 eV, or 26% of r²SCAN+rVV10's value. RPBE, without dispersion, has the opposite sign to r²SCAN+rVV10."}, {"quantity": "reaction energy before anything leaves", "definition": "The energy of the path's end less that of the reactants apart.", "eV": {"r²SCAN+rVV10": -2.72, "HSE06-D3(BJ)": -2.78, "rev-vdW-DF2": -2.15, "RPBE": 1.1, "ωB97M-V": -2.91}, "agreement": "The slab's 4 methods with dispersion agree on the sign, and span 0.76 eV, or 28% of r²SCAN+rVV10's value. RPBE, without dispersion, has the opposite sign to r²SCAN+rVV10."}, {"quantity": "desorption energy of what leaves", "definition": "The energy of the products apart less that of the path's end. It includes the surface's relaxation afterwards, and no barrier to it was searched for.", "eV": {"r²SCAN+rVV10": 0.67, "HSE06-D3(BJ)": 0.58, "rev-vdW-DF2": 0.55, "RPBE": -0.62, "ωB97M-V": 0.71}, "agreement": "The slab's 4 methods with dispersion agree on the sign, and span 0.16 eV, or 24% of r²SCAN+rVV10's value. RPBE, without dispersion, has the opposite sign to r²SCAN+rVV10."}], "rate_constants": {"about": "log₁₀ of rates in s⁻¹ over one saddle at one site, by harmonic transition-state theory. Each takes its method's energies, and r²SCAN+rVV10's quantum vibrations of the atoms that the zero-point terms cover, with those under 50 cm⁻¹ raised to that. The spread is that of the methods with dispersion. It isn't the whole error, since tunnelling, other paths, anharmonic motion and the other atoms' entropy are left out. None is given where a barrier is too low for the theory, or from a molecule that the method binds by under 3kT. They haven't been checked against measurements, and aren't rates of growth or etching.", "tables": [{"of": "From the adsorbed complex over the saddle. The molecule can desorb instead, so this doesn't rank gases by how readily they react. Another stretch of the step rises by more than this barrier, so the whole step can be slower.", "rates": [{"celsius": 100, "log10_per_second": {"r²SCAN+rVV10": 9.2, "HSE06-D3(BJ)": 7.9, "rev-vdW-DF2": 8.7, "RPBE": null, "ωB97M-V": 8.2}, "spread_in_decades": 1.3}, {"celsius": 200, "log10_per_second": {"r²SCAN+rVV10": 10.0, "HSE06-D3(BJ)": 9.0, "rev-vdW-DF2": 9.6, "RPBE": null, "ωB97M-V": 9.2}, "spread_in_decades": 1.0}, {"celsius": 300, "log10_per_second": {"r²SCAN+rVV10": 10.5, "HSE06-D3(BJ)": 9.7, "rev-vdW-DF2": 10.1, "RPBE": null, "ωB97M-V": 9.8}, "spread_in_decades": 0.8}, {"celsius": 400, "log10_per_second": {"r²SCAN+rVV10": 10.8, "HSE06-D3(BJ)": 10.1, "rev-vdW-DF2": 10.5, "RPBE": null, "ωB97M-V": 10.3}, "spread_in_decades": 0.7}]}, {"of": "Backwards from the path's end over the saddle. The molecule can desorb instead, so this doesn't rank gases by how readily they react.", "rates": [{"celsius": 100, "log10_per_second": {"r²SCAN+rVV10": 6.7, "HSE06-D3(BJ)": 6.5, "rev-vdW-DF2": 6.9, "RPBE": null, "ωB97M-V": 5.1}, "spread_in_decades": 1.8}, {"celsius": 200, "log10_per_second": {"r²SCAN+rVV10": 8.0, "HSE06-D3(BJ)": 7.8, "rev-vdW-DF2": 8.2, "RPBE": null, "ωB97M-V": 6.7}, "spread_in_decades": 1.5}, {"celsius": 300, "log10_per_second": {"r²SCAN+rVV10": 8.8, "HSE06-D3(BJ)": 8.7, "rev-vdW-DF2": 9.0, "RPBE": null, "ωB97M-V": 7.8}, "spread_in_decades": 1.2}, {"celsius": 400, "log10_per_second": {"r²SCAN+rVV10": 9.5, "HSE06-D3(BJ)": 9.3, "rev-vdW-DF2": 9.6, "RPBE": null, "ωB97M-V": 8.6}, "spread_in_decades": 1.0}]}]}, "states": {"about": "All of these are r²SCAN+rVV10's, unless a key names another method. An atom's number is its place in the cell, and a bonded neighbour is any atom within about 1.3 times the sum of the covalent radii, which at a saddle can be a mere contact. Energies count from the surface before the step, with any arriving gas far away. An imaginary wavenumber is from DFT's curvature along a direction that the optimiser's model gave, so its size is a lower limit. Stiff vibrations are the harmonic ones above 1300 cm⁻¹, of the atoms around the reacting bonds alone. A slab's gap and edges are those of the whole thin slab at its k-points, surface states and underside included, so they aren't the material's own. Where a molecule has no bound empty level, its LUMO is a state of its box. The dipole is the whole cell's, and is positive where its positive end is on top.", "in_order": [{"state": "the surface before the step", "is": "a minimum", "lengths_Å": {"O116–H119": 0.96}, "stiff_vibrations_per_cm": [3848], "bonded_neighbours_Å": {"O108": "Hf97 1.96, Hf95 2.01", "O116": "H119 0.96, Hf100 2.13, Hf95 2.20", "H119": "O116 0.96"}, "bader_charges_e": {"O108": -1.28, "O116": -1.29, "H119": 0.6}, "gap_eV": {"r²SCAN+rVV10": 4.83, "HSE06-D3(BJ)": 5.98}, "band_edges_from_the_vacuum_eV": {"r²SCAN+rVV10": {"highest_filled": -7.1, "lowest_empty": -2.27}, "HSE06-D3(BJ)": {"highest_filled": -7.83, "lowest_empty": -1.85}}, "dipole_e_Å": -0.01}, {"state": "the arriving gas", "is": "a molecule of TiC₁₂H₂₈O₄", "lengths_Å": {"Ti121–O136": 1.8}, "stiff_vibrations_per_cm": [1306, 1348, 2973], "bonded_neighbours_Å": {"Ti121": "O125 1.80, O136 1.80, O147 1.81, O158 1.81", "O136": "C134 1.41, Ti121 1.80"}, "bader_charges_e": {"Ti121": 2.26, "O136": -1.17}, "homo_lumo_gap_eV": {"r²SCAN+rVV10": 4.69, "HSE06-D3(BJ)": 5.96}}, {"state": "the adsorbed complex", "is": "a minimum off the path, the lowest that was found with the gas whole, which may lie at another site", "energy_eV": -2.52, "lengths_Å": {"Ti121–O136": 2.02, "Ti121–O106": 1.99, "O136–Hf99": 2.2}, "stiff_vibrations_per_cm": [1360, 1418, 3039, 3821], "bonded_neighbours_Å": {"Hf99": "O106 2.05, O90 2.05, O101 2.12, O88 2.13, O136 2.20, O115 2.23, O81 2.26", "O106": "Ti121 1.99, Hf99 2.05, Hf94 2.05", "Ti121": "O125 1.81, O147 1.83, O158 1.91, O106 1.99, O136 2.02", "O136": "C134 1.44, Ti121 2.02, Hf99 2.20"}, "bader_charges_e": {"Hf99": 2.74, "O106": -1.29, "Ti121": 2.33, "O136": -1.23, "sum over the atoms from the gas": -0.04}, "gap_eV": {"r²SCAN+rVV10": 3.96, "HSE06-D3(BJ)": 5.23}, "dipole_e_Å": 0.59, "other_bonds_since_the_reactants": "Hf99–O136 and O106–Ti121 formed"}, {"state": "the path's start", "is": "a minimum", "energy_eV": -2.36, "lengths_Å": {"H119–O136": 2.0, "Ti121–O116": 2.53, "O116–H119": 0.97, "Ti121–O108": 1.99, "Ti121–O136": 1.89}, "other_bonds_since_the_reactants": "Hf97–O125 formed"}, {"state": "the saddle", "is": "a saddle", "energy_eV": -2.13, "lengths_Å": {"H119–O136": 1.21, "Ti121–O116": 2.26, "O116–H119": 1.2, "Ti121–O108": 2.01, "Ti121–O136": 2.06}, "angles_deg": {"O116–H119–O136": 144, "Ti121–O136–H119": 78, "H119–O116–Ti121": 70, "O136–Ti121–O116": 64}, "imaginary_wavenumber_per_cm": 883, "stiff_vibrations_per_cm": [1304, 1360, 1762, 2969], "bonded_neighbours_Å": {"O108": "Ti121 2.01, Hf95 2.08, Hf97 2.09", "O116": "H119 1.20, Hf100 2.14, Hf95 2.19, Ti121 2.26", "H119": "O116 1.20, O136 1.21", "Ti121": "O158 1.81, O147 1.81, O108 2.01, O125 2.03, O136 2.06, O116 2.26", "O136": "H119 1.21, C134 1.43, Ti121 2.06"}, "bader_charges_e": {"O108": -1.31, "O116": -1.33, "H119": 0.62, "Ti121": 2.31, "O136": -1.22}, "gap_eV": {"r²SCAN+rVV10": 3.86, "HSE06-D3(BJ)": 5.18}, "dipole_e_Å": 0.26, "other_bonds_since_the_reactants": "Hf97–O125 formed"}, {"state": "the path's end", "is": "a minimum", "energy_eV": -2.72, "lengths_Å": {"H119–O136": 0.97, "Ti121–O116": 1.93, "O116–H119": 2.29, "Ti121–O108": 2.12, "Ti121–O136": 2.31}, "stiff_vibrations_per_cm": [1309, 1414, 3064, 3592], "bonded_neighbours_Å": {"O108": "Hf95 2.06, Hf97 2.07, Ti121 2.12", "O116": "Ti121 1.93, Hf100 2.09, Hf95 2.14", "H119": "O136 0.97", "Ti121": "O147 1.81, O158 1.84, O116 1.93, O125 2.01, O108 2.12, O136 2.31", "O136": "H119 0.97, C134 1.44, Ti121 2.31"}, "bader_charges_e": {"O108": -1.31, "O116": -1.29, "H119": 0.6, "Ti121": 2.32, "O136": -1.16}, "gap_eV": {"r²SCAN+rVV10": 3.95, "HSE06-D3(BJ)": 5.25}, "dipole_e_Å": 0.39, "other_bonds_since_the_reactants": "Hf97–O125 formed"}, {"state": "the surface after the step", "is": "a minimum", "lengths_Å": {"Ti121–O116": 1.88, "Ti121–O108": 2.08}, "bonded_neighbours_Å": {"O108": "Hf97 2.05, Hf95 2.06, Ti121 2.08", "O116": "Ti121 1.88, Hf100 2.11, Hf95 2.15", "Ti121": "O147 1.80, O158 1.82, O116 1.88, O125 1.95, O108 2.08"}, "bader_charges_e": {"O108": -1.31, "O116": -1.28, "Ti121": 2.29}, "gap_eV": {"r²SCAN+rVV10": 4.37, "HSE06-D3(BJ)": 5.65}, "band_edges_from_the_vacuum_eV": {"r²SCAN+rVV10": {"highest_filled": -6.39, "lowest_empty": -2.02}, "HSE06-D3(BJ)": {"highest_filled": -7.17, "lowest_empty": -1.51}}, "dipole_e_Å": 0.29, "other_bonds_since_the_reactants": "Hf97–O125 formed"}, {"state": "the leaving gas", "is": "a molecule of C₃H₈O", "lengths_Å": {"H119–O136": 0.96}, "stiff_vibrations_per_cm": [1340, 1391, 2950, 3810], "bonded_neighbours_Å": {"H119": "O136 0.96", "O136": "H119 0.96, C134 1.43"}, "bader_charges_e": {"H119": 0.55, "O136": -1.11}, "homo_lumo_gap_eV": {"r²SCAN+rVV10": 6.3, "HSE06-D3(BJ)": 6.88}}]}, "structures": {"about": "Positions in Å of the reacting groups and the atoms that hold them, with the vacuum along +z. The slab is periodic in its plane, so two bonded atoms may be printed a cell apart. The minima and saddles are r²SCAN+rVV10's.", "the path's start": "Hf95 6.71 2.79 15.47; Hf97 8.89 0.24 16.02; Hf100 8.86 5.39 15.77; O108 7.26 1.29 16.80; O116 8.02 3.77 16.98; H119 7.44 4.12 17.68; Ti121 7.69 1.89 18.65; C122 9.74 -1.31 19.37; C123 9.99 0.19 19.23; C124 11.48 0.48 19.31; O125 9.37 0.76 18.05; H126 10.17 -1.86 18.54; H127 10.23 -1.66 20.28; H128 8.68 -1.52 19.48; H129 9.51 0.68 20.08; H130 12.06 -0.14 18.63; H131 11.70 1.52 19.09; H132 11.82 0.26 20.33; C133 5.83 3.35 21.08; C134 5.34 3.61 19.66; C135 5.26 5.11 19.39; O136 6.14 2.97 18.68; H137 5.94 2.29 21.27; H138 6.81 3.82 21.22; H139 5.13 3.78 21.80; H140 4.32 3.19 19.57; H141 4.79 5.31 18.43; H142 4.68 5.60 20.17; H143 6.27 5.54 19.38; C144 10.71 3.50 20.94; C145 9.91 3.74 19.67; C146 9.55 5.22 19.55; O147 8.75 2.93 19.70; H148 11.65 4.06 20.90; H149 10.14 3.83 21.81; H150 10.94 2.44 21.06; H151 10.51 3.45 18.79; H152 9.01 5.55 20.44; H153 8.91 5.41 18.69; H154 10.46 5.82 19.45; C155 4.71 0.15 19.49; C156 6.09 -0.44 19.73; C157 6.16 -1.17 21.07; O158 7.08 0.57 19.72; H159 3.97 -0.65 19.39; H160 4.69 0.75 18.58; H161 4.41 0.80 20.32; H162 6.32 -1.15 18.92; H163 5.44 -1.99 21.09; H164 7.15 -1.58 21.23; H165 5.93 -0.48 21.88", "the saddle": "Hf95 6.74 2.81 15.46; Hf97 8.88 0.25 15.99; Hf100 8.83 5.37 15.80; O108 7.31 1.34 16.82; O116 7.98 3.79 16.97; H119 7.17 4.03 17.82; Ti121 7.99 2.16 18.53; C122 9.70 -1.21 19.42; C123 10.03 0.27 19.25; C124 11.52 0.50 19.33; O125 9.44 0.83 18.04; H126 10.15 -1.80 18.62; H127 10.13 -1.55 20.36; H128 8.63 -1.38 19.46; H129 9.56 0.80 20.08; H130 12.07 -0.15 18.66; H131 11.78 1.53 19.09; H132 11.85 0.29 20.36; C133 6.49 4.15 21.02; C134 5.72 4.16 19.71; C135 5.34 5.57 19.30; O136 6.46 3.53 18.66; H137 6.79 3.14 21.29; H138 7.39 4.76 20.94; H139 5.86 4.55 21.82; H140 4.80 3.57 19.84; H141 4.65 5.56 18.45; H142 4.83 6.08 20.12; H143 6.23 6.14 19.02; C144 11.03 3.79 20.83; C145 10.28 3.96 19.52; C146 9.88 5.41 19.30; O147 9.13 3.13 19.54; H148 11.93 4.41 20.83; H149 10.40 4.11 21.67; H150 11.32 2.75 20.99; H151 10.92 3.64 18.69; H152 9.42 5.83 20.20; H153 9.15 5.51 18.50; H154 10.77 6.01 19.05; C155 4.82 0.69 19.20; C156 6.14 0.08 19.62; C157 6.04 -0.62 20.97; O158 7.16 1.07 19.70; H159 4.07 -0.08 19.02; H160 4.94 1.29 18.29; H161 4.43 1.36 19.98; H162 6.45 -0.65 18.86; H163 5.29 -1.41 20.93; H164 7.00 -1.05 21.25; H165 5.74 0.10 21.74", "the path's end": "Hf95 6.75 2.81 15.44; Hf97 8.85 0.27 16.00; Hf100 8.84 5.34 15.79; O108 7.29 1.36 16.80; O116 8.09 3.71 16.85; H119 6.96 4.99 18.37; Ti121 8.14 2.51 18.36; C122 9.58 -0.96 19.52; C123 9.97 0.48 19.29; C124 11.48 0.65 19.37; O125 9.44 1.00 18.04; H126 10.04 -1.62 18.78; H127 9.94 -1.27 20.50; H128 8.49 -1.09 19.50; H129 9.51 1.08 20.08; H130 12.00 -0.05 18.72; H131 11.78 1.66 19.09; H132 11.79 0.46 20.41; C133 6.93 5.41 20.96; C134 5.99 4.63 20.07; C135 4.75 5.43 19.68; O136 6.66 4.21 18.87; H137 7.82 4.82 21.18; H138 7.24 6.34 20.47; H139 6.44 5.68 21.90; H140 5.70 3.70 20.56; H141 4.07 4.84 19.07; H142 4.22 5.77 20.57; H143 5.05 6.32 19.12; C144 11.13 3.97 20.86; C145 10.52 4.18 19.48; C146 10.22 5.66 19.24; O147 9.34 3.42 19.37; H148 12.06 4.54 20.95; H149 10.44 4.31 21.63; H150 11.35 2.92 21.03; H151 11.22 3.84 18.71; H152 9.70 6.10 20.09; H153 9.58 5.80 18.37; H154 11.15 6.21 19.07; C155 4.80 1.19 18.93; C156 6.10 0.63 19.50; C157 5.89 0.04 20.89; O158 7.09 1.63 19.58; H159 4.06 0.40 18.80; H160 5.01 1.67 17.97; H161 4.38 1.95 19.60; H162 6.46 -0.17 18.83; H163 5.16 -0.78 20.85; H164 6.83 -0.35 21.28; H165 5.52 0.80 21.57"}, "notes_on_the_results": {"doubts": ["Another proposed path, which might be lower, came to nothing in DFT. The path has a hump, at which no saddle was found.", "In the saddle the molecule comes within 2.2 Å of its periodic image, so the values are those of a crowded layer."]}, "run_times": ["search for the step's paths with the learned potential PET-MAD and D3(BJ) (165 atoms): 12,961 s on 16 vCPUs (AMD EPYC).", "first guesses at the step's saddles with the learned potential PET-MAD and D3(BJ) (165 atoms): 911 s on 16 vCPUs (AMD EPYC).", "searches for saddles and their ends with a learned potential, and not DFT, 3 runs (165 atoms): 32 to 294 s each on one shared H100.", "turning groups about their bonds, with no energies: 6 s on 4 vCPUs (Intel Xeon).", "relaxations with a learned potential, and not DFT, 2 runs (153 to 165 atoms): 55 to 88 s each on one shared H100.", "checks of the proposed structures with the learned potential PET-MAD and D3(BJ), 2 runs (165 atoms): 158 to 762 s each on 8 vCPUs (AMD EPYC).", "r²SCAN+rVV10 relaxation in our DFT code, with the learned potential PET-MAD choosing the steps, 10 runs (120 to 165 atoms): 52 to 184 s each on 16 vCPUs (AMD EPYC, Intel Xeon).", "r²SCAN+rVV10 single point in our DFT code, with a search for lower electronic states, 13 runs (120 to 165 atoms): 103 to 392 s each on 16 vCPUs (AMD EPYC, Intel Xeon, Intel Xeon 6975P-C).", "r²SCAN+rVV10 relaxation of a molecule in our DFT code, with the learned potential PET-MAD choosing the steps (45 atoms): 53 s on 16 vCPUs (AMD EPYC).", "r²SCAN+rVV10 single point of a molecule in our DFT code, with a search for lower electronic states (45 atoms): 74 s on 16 vCPUs (AMD EPYC).", "r²SCAN+rVV10 search for saddles and their ends in our DFT code, with the learned potential PET-MAD choosing the steps (165 atoms): 9,779 s on 16 vCPUs (Intel Xeon).", "search for the lowest product with the learned potential PET-MAD and D3(BJ) (165 atoms): 1,382 s on 16 vCPUs (AMD EPYC).", "r²SCAN+rVV10 relaxation of a molecule in our DFT code, with the learned potential PET-MAD choosing the steps, 2 runs (12 atoms): 38 to 256 s each on 8 vCPUs (AMD EPYC, Intel Xeon).", "r²SCAN+rVV10 single point of a molecule in our DFT code, with a search for lower electronic states, 2 runs (12 atoms): 21 to 38 s each on 8 vCPUs (AMD EPYC).", "rev-vdW-DF2 single point in our DFT code, with a search for lower electronic states, 2 runs (120 to 153 atoms): 68 to 120 s each on 16 vCPUs (AMD EPYC, Intel Xeon).", "RPBE single point in our DFT code, with a search for lower electronic states, 2 runs (120 to 153 atoms): 52 to 106 s each on 16 vCPUs (AMD EPYC, Intel Xeon).", "HSE06-D3(BJ) single point in our DFT code, with a search for lower electronic states (153 atoms): 25 s on one H100.", "ωB97M-V single point in our DFT code, with a search for lower electronic states (153 atoms): 56 s on one H100.", "rev-vdW-DF2 single point of a molecule in our DFT code, with a search for lower electronic states (45 atoms): 37 s on 16 vCPUs (AMD EPYC).", "RPBE single point of a molecule in our DFT code, with a search for lower electronic states (45 atoms): 30 s on 16 vCPUs (AMD EPYC).", "HSE06-D3(BJ) single point of a molecule in our DFT code, with a search for lower electronic states (45 atoms): 26 s on one H200.", "ωB97M-V single point of a molecule in our DFT code, with a search for lower electronic states (45 atoms): 27 s on one H200.", "rev-vdW-DF2 single point of a molecule in our DFT code, with a search for lower electronic states (12 atoms): 264 s on 8 vCPUs (Intel Xeon).", "RPBE single point of a molecule in our DFT code, with a search for lower electronic states (12 atoms): 160 s on 8 vCPUs (Intel Xeon).", "HSE06-D3(BJ) single point of a molecule in our DFT code, with a search for lower electronic states (12 atoms): 144 s on 8 vCPUs (Intel Xeon).", "ωB97M-V single point of a molecule in our DFT code, with a search for lower electronic states (12 atoms): 80 s on 8 vCPUs (AMD EPYC 9755).", "HSE06-D3(BJ) single point in our DFT code, with a search for lower electronic states (120 atoms): 22 s on one H200.", "ωB97M-V single point in our DFT code, with a search for lower electronic states (120 atoms): 52 s on one H200.", "rev-vdW-DF2 single points on 4 structures in our DFT code, with a search for lower electronic states (165 atoms): 634 s on 16 vCPUs (Intel Xeon).", "RPBE single points on 4 structures in our DFT code, with a search for lower electronic states (165 atoms): 265 s on 16 vCPUs (Intel Xeon 6975P-C).", "HSE06-D3(BJ) single points on 4 structures in our DFT code, with a search for lower electronic states (165 atoms): 94 s on one H100.", "ωB97M-V single points on 4 structures in our DFT code, with a search for lower electronic states (165 atoms): 216 s on one H100.", "r²SCAN+rVV10 force constants by finite differences in our DFT code, 6 runs (45 to 165 atoms): 291 to 1,318 s each on 16 vCPUs (AMD EPYC, AMD EPYC 9755, Intel Xeon).", "r²SCAN+rVV10 force constants by finite differences in our DFT code (12 atoms): 364 s on 8 vCPUs (Intel Xeon)."]}